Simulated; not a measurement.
{"material": "amorphous C₃₈Si₃₂H₃₀ at 2.002 g/cm³", "family": "covalent amorphous films", "design": {"base": "C", "second": "H", "second_percent": 30, "third": "Si", "third_percent": 32, "fourth": null, "fourth_percent": 0, "packing": 85}, "nominal_atomic_percent": {"C": 38.0, "H": 30.0, "Si": 32.0}, "method": "One cell of this glass, which learned potentials quenched from the melt and DFT then relaxed. One cell's values scatter about the glass's. Springs hindered gas molecules from forming while it was hot, and where there is Si they also hinder any O from bonding to C or H. The density is an input. So fast a quench leaves far more dangling bonds than a real film has, and the composition may really crystallise or unmix. VASP then calculated the cells in r²SCAN+rVV10 at one k-point, without spin. A cell counts as relaxed if no force is over 0.15 eV/Å. A learned potential proposes how the ions follow a strain or a field, and directions in which it slides are pinned. That can leave one cell's modulus a fifth too high. The moduli are Voigt's averages, an upper bound. Neighbours are counted within 0.4 Å of the sum of their covalent radii but not across four-membered rings, and their means are over the atoms other than hydrogen. The mean bond length averages each kind of bond's median, and leaves out bonds to hydrogen. The formation energy is from the elements' crystals and molecules, whose runs had their own cutoff and k-meshes, with no correction. The electrons' responses are plain r²SCAN's. The spectrum is of independent electrons on a finer mesh, with the empty bands raised by HSE06's shift. The index is at 633 nm, from ε∞ in a finite field, with that spectrum's dispersion. A defect's absorption can pull a cell's index below √ε∞.", "check_against_measurements": {"summary": "Against measurements on deposited films, at their measured densities, this method's mean error, and its root-mean-square error in a change, were: Young's modulus 15% high and 31% (9 cases, and 4 with no value); index 31% high and 76% (10 cases, and 7 with no value); dielectric constant κ 4% low and 23% (13 cases, and 1 with no value). Over amorphous materials of all sorts, they were 1% high and 2% for 50 bond lengths, and 1% high and 13% for 53 coordination numbers. The index did no better than predicting no change. No formation energy or thermal conductivity was compared.", "properties": {"Young's modulus": {"bar": "missed, with an error in a change of 31%, against a bar of 22% and 143% for predicting no change", "least_change_taken_as_resolved": "37%"}, "dielectric constant κ": {"bar": "missed, with an error in a change of 23%, against a bar of 15% and 40% for predicting no change", "least_change_taken_as_resolved": "27%"}, "mean bond length": {"bar": "missed, with an error in a change of 2.7% among films, against a bar of 2% and 22% for predicting no change", "least_change_taken_as_resolved": "4%"}, "mean coordination number": {"bar": "missed, with an error in a change of 13% (15% among films), against a bar of 10% and 69% for predicting no change", "least_change_taken_as_resolved": "17%"}}, "failed": {"refractive index": "an error in a change of 76%, against a bar of 3.5% and 18% for predicting no change"}}, "atoms_in_the_cell": {"C": 48, "H": 38, "Si": 40}, "density_g_per_cm3": 2.002, "youngs_modulus_gpa": 116.279, "mean_coordination": 3.955, "mean_bond_length_angstrom": 1.881, "formation_energy_ev_per_atom": 0.081, "pressure_gpa": -1.601, "bulk_modulus_gpa": 65.443, "shear_modulus_gpa": 48.294, "failures": [], "structure_from_the_learned_potential": {"cubic_cell_side_angstrom": 11.297, "positions_angstrom": {"C": [[10.122, 10.574, 2.988], [9.345, 11.092, 9.802], [7.764, 0.583, 4.704], [8.595, 3.104, 9.703], [7.836, 7.51, 9.397], [4.703, 3.668, 5.298], [10.886, 7.456, 4.112], [5.744, 1.829, 7.929], [0.266, 8.234, 1.483], [7.798, 3.44, 5.857], [9.135, 4.169, 6.468], [2.887, 8.029, 0.207], [6.168, 4.832, 9.206], [8.986, 10.231, 8.433], [1.816, 5.571, 7.244], [7.545, 0.452, 1.348], [10.216, 6.105, 0.29], [4.698, 8.161, 8.905], [9.734, 1.452, 7.17], [9.741, 6.359, 4.338], [3.88, 6.809, 8.964], [6.45, 2.818, 2.653], [10.162, 5.681, 1.689], [0.812, 7.807, 9.026], [6.437, 9.705, 6.874], [10.394, 10.136, 5.661], [10.792, 4.841, 8.773], [6.952, 6.456, 2.982], [0.297, 3.541, 8.335], [3.684, 3.718, 9.155], [10.085, 7.282, 7.063], [8.644, 8.273, 1.97], [8.858, 8.873, 0.674], [10.878, 8.481, 9.703], [1.065, 10.716, 11.287], [4.396, 7.448, 6.054], [4.805, 4.69, 6.496], [2.091, 5.745, 2.134], [6.607, 10.231, 10.045], [1.715, 5.305, 10.401], [4.392, 5.265, 0.582], [7.688, 9.108, 4.574], [0.606, 10.686, 8.192], [2.602, 2.78, 0.599], [5.595, 2.546, 11.167], [7.311, 6.594, 6.584], [6.126, 5.602, 3.967], [7.144, 1.183, 7.85]], "H": [[0.615, 0.08, 0.739], [0.083, 2.725, 9.043], [5.12, 5.532, 3.528], [8.217, 7.076, 10.337], [1.637, 2.335, 0.361], [3.822, 7.7, 5.158], [5.2, 10.558, 4.524], [2.418, 5.224, 3.042], [11.261, 10.646, 5.217], [3.565, 1.064, 10.003], [2.408, 9.834, 2.175], [1.913, 11.266, 10.868], [2.952, 2.348, 1.538], [4.395, 2.669, 5.612], [10.222, 5.377, 4.206], [3.957, 10.132, 6.974], [0.268, 2.859, 5.539], [5.213, 1.406, 8.783], [5.968, 9.101, 2.42], [5.967, 7.806, 11.272], [9.355, 3.19, 10.485], [6.534, 6.337, 1.972], [11.078, 3.648, 11.219], [1.56, 4.931, 6.391], [7.035, 3.724, 6.592], [9.703, 10.938, 2.052], [3.769, 8.601, 11.202], [9.209, 2.115, 2.992], [11.011, 11.145, 3.248], [5.163, 1.449, 7.077], [4.097, 8.934, 9.406], [4.72, 0.675, 1.589], [1.306, 0.225, 8.117], [5.696, 10.755, 10.352], [10.285, 4.605, 1.873], [3.966, 3.96, 4.539], [2.674, 8.807, 7.347], [4.328, 7.453, 2.51]], "Si": [[6.946, 3.638, 10.405], [10.285, 10.992, 7.276], [6.547, 10.503, 5.137], [5.753, 6.144, 5.729], [3.563, 6.772, 1.448], [1.984, 4.328, 8.737], [6.398, 3.735, 4.308], [4.538, 5.315, 9.95], [5.992, 1.393, 1.272], [5.915, 4.002, 1.128], [1.696, 9.242, 1.0], [2.555, 4.629, 0.632], [8.809, 6.462, 2.716], [7.874, 1.467, 2.851], [0.456, 6.654, 2.437], [9.333, 8.358, 8.572], [8.757, 1.471, 8.859], [4.776, 8.912, 7.164], [9.025, 10.483, 4.474], [1.258, 9.002, 7.626], [3.566, 6.14, 7.153], [8.086, 10.561, 11.296], [6.281, 8.406, 9.945], [7.395, 6.015, 8.422], [9.038, 4.466, 8.405], [7.176, 10.66, 8.28], [8.074, 1.614, 6.249], [11.175, 4.998, 10.572], [0.224, 6.382, 7.946], [7.123, 8.375, 2.995], [10.381, 8.766, 2.759], [5.197, 3.696, 8.03], [3.86, 2.433, 10.517], [11.148, 10.372, 9.889], [10.34, 7.912, 0.063], [10.662, 2.99, 6.719], [9.066, 6.04, 6.065], [11.066, 8.367, 5.844], [2.264, 7.073, 9.981], [7.538, 8.381, 6.254]]}}, "structure_relaxed_by_dft": {"cubic_cell_side_angstrom": 11.297, "positions_angstrom": {"C": [[10.096, 10.57, 2.999], [9.349, 11.095, 9.805], [7.749, 0.608, 4.7], [8.616, 3.116, 9.703], [7.834, 7.52, 9.418], [4.696, 3.65, 5.302], [10.869, 7.45, 4.126], [5.732, 1.812, 7.927], [0.308, 8.243, 1.527], [7.798, 3.449, 5.871], [9.146, 4.169, 6.493], [2.903, 8.014, 0.214], [6.189, 4.821, 9.193], [8.998, 10.217, 8.44], [1.808, 5.582, 7.232], [7.547, 0.468, 1.329], [10.222, 6.119, 0.277], [4.706, 8.168, 8.911], [9.741, 1.455, 7.168], [9.723, 6.352, 4.363], [3.892, 6.808, 8.962], [6.446, 2.805, 2.652], [10.177, 5.699, 1.696], [0.847, 7.817, 9.019], [6.457, 9.732, 6.86], [10.339, 10.12, 5.666], [10.808, 4.853, 8.776], [6.94, 6.43, 2.97], [0.311, 3.534, 8.34], [3.699, 3.724, 9.15], [10.067, 7.296, 7.099], [8.638, 8.283, 1.956], [8.899, 8.87, 0.678], [10.909, 8.488, 9.727], [1.082, 10.72, 0.005], [4.417, 7.461, 6.055], [4.797, 4.684, 6.496], [2.098, 5.74, 2.139], [6.602, 10.241, 10.036], [1.732, 5.298, 10.402], [4.411, 5.251, 0.599], [7.601, 9.111, 4.513], [0.605, 10.682, 8.18], [2.599, 2.768, 0.587], [5.59, 2.536, 11.156], [7.313, 6.6, 6.595], [6.103, 5.595, 3.958], [7.145, 1.183, 7.844]], "H": [[0.607, 0.058, 0.768], [0.076, 2.729, 9.058], [5.091, 5.509, 3.52], [8.204, 7.082, 10.359], [1.616, 2.35, 0.345], [3.862, 7.722, 5.145], [5.14, 10.648, 4.545], [2.439, 5.193, 3.033], [11.201, 10.642, 5.211], [3.543, 1.064, 9.955], [2.466, 9.846, 2.178], [1.92, 0.013, 10.909], [2.952, 2.305, 1.516], [4.379, 2.653, 5.627], [10.213, 5.365, 4.241], [3.978, 10.158, 6.963], [0.286, 2.842, 5.541], [5.208, 1.396, 8.794], [5.927, 9.074, 2.322], [5.958, 7.831, 0.001], [9.385, 3.187, 10.483], [6.551, 6.283, 1.942], [11.089, 3.644, 11.202], [1.57, 4.919, 6.386], [7.023, 3.733, 6.601], [9.709, 10.93, 2.047], [3.79, 8.585, 11.205], [9.235, 2.103, 3.012], [10.976, 11.148, 3.286], [5.139, 1.42, 7.08], [4.099, 8.95, 9.407], [4.697, 0.645, 1.572], [1.32, 0.209, 8.081], [5.687, 10.772, 10.337], [10.229, 4.61, 1.861], [3.962, 3.941, 4.533], [2.667, 8.909, 7.283], [4.347, 7.447, 2.528]], "Si": [[6.97, 3.637, 10.428], [10.279, 10.995, 7.277], [6.51, 10.559, 5.119], [5.748, 6.119, 5.719], [3.582, 6.762, 1.46], [1.993, 4.328, 8.745], [6.396, 3.717, 4.317], [4.559, 5.306, 9.953], [5.971, 1.381, 1.269], [5.928, 3.986, 1.11], [1.734, 9.248, 1.015], [2.567, 4.615, 0.639], [8.803, 6.443, 2.741], [7.883, 1.481, 2.832], [0.458, 6.639, 2.46], [9.362, 8.349, 8.636], [8.766, 1.48, 8.856], [4.783, 8.929, 7.176], [8.974, 10.488, 4.472], [1.251, 9.007, 7.605], [3.564, 6.136, 7.148], [8.069, 10.581, 11.269], [6.278, 8.414, 9.959], [7.405, 6.024, 8.448], [9.06, 4.469, 8.419], [7.194, 10.665, 8.28], [8.078, 1.619, 6.255], [11.186, 5.007, 10.58], [0.234, 6.393, 7.949], [7.077, 8.358, 2.922], [10.392, 8.762, 2.767], [5.212, 3.683, 8.035], [3.858, 2.425, 10.503], [11.165, 10.39, 9.895], [10.428, 7.905, 0.098], [10.682, 2.987, 6.73], [9.063, 6.048, 6.093], [11.036, 8.366, 5.849], [2.278, 7.065, 9.986], [7.335, 8.344, 6.123]]}}, "run_times": ["melt and quenches on learned NEPs in LAMMPS, and an anneal on PET-MAD-S 1.6, 6 runs (126 to 128 atoms): 6,171 to 7,157 s each on 4 vCPUs (AMD EPYC).", "r²SCAN+rVV10 relaxation in VASP, 6 runs (126 to 128 atoms): 416 to 8,361 s each on 16 vCPUs (AMD EPYC, Intel Xeon).", "r²SCAN response to a field in VASP, with no result, 3 runs: 87 to 117 s each on 16 vCPUs (AMD EPYC).", "r²SCAN+rVV10 elastic constants in VASP, 6 runs (126 to 128 atoms): 945 to 1,803 s each on 16 vCPUs (AMD EPYC, Intel Xeon).", "HSE06 levels in VASP, 4 runs (126 to 127 atoms): 116 to 2,087 s each on 16 vCPUs (AMD EPYC).", "r²SCAN optical spectrum in VASP, 4 runs (126 to 127 atoms): 496 to 953 s each on 16 vCPUs (AMD EPYC, Intel Xeon).", "r²SCAN response to a field in VASP (127 atoms): 1,743 s on 16 vCPUs (AMD EPYC).", "r²SCAN response to a field in VASP (again, by damped steps, as the Born charges had missed their sum rule) (127 atoms): 4,409 s on 16 vCPUs (AMD EPYC).", "r²SCAN+rVV10 force constants in VASP (127 atoms): 966 s on 16 vCPUs (AMD EPYC)."]}